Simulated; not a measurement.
{"series": "Core levels after a step on bare TiN(100): MEt₃ dissociates at its bond to Et", "what_changes": "the central atom M", "about": "These values are gathered from the members' own records, and the series may have further members that aren't given here. A pair of members is compared in the methods that have both. The methods disagree on it if two put it in opposite orders, each by more than any stated margin, and it's otherwise too close to tell if one is within that margin. Signs are counted likewise. A percentage is null where the mean size is within the margin. Agreement between methods doesn't show that they're right.", "quantities": [{"quantity": "C 1s binding energy from the Fermi level, in eV", "methods_and_checks": ["Plane-wave PAW DFT in VASP 6.6.1, as the difference of total energies with and without a core hole, corrected on a surface for the hole's periodic images. Each functional takes the same structure, which r²SCAN+rVV10 in our DFT code relaxed, mostly from a learned potential's proposal. Each element's binding energies are tied to one measured line, so the functionals' agreement on their size shows little, and it's their changes between members that test them. The runs have a frozen core, and on our test molecules r²SCAN's 2p shifts of Al, Si, P and S were on average 6 to 7% larger than all-electron PySCF's, by up to 0.6 eV, and some metals' were off by as large a share or more. A small shift whose initial- and final-state parts nearly cancel can be off by a larger one. A member with unlike atoms of an element gives the sort that its note names. Unless the quantity names an element, that atom can be of another element from one member to the next, as the one that binds comes first. Outside metals each face has its own zero, its vacuum level, so a change of binding energy between faces includes that of their potentials, and spectra wouldn't show it as it stands. Members can differ in their site and coverage, and their own records have the known errors."], "members": [{"member": "Al (monomer)", "note": "1s of C in C2H5, bonded to 2 H and C, and to Ti of the surface; its sort is unchecked against measurements", "r²SCAN": 283.32, "RPBE": 283.31, "PBEsol": 283.33}, {"member": "Ga", "note": "1s of C in C2H5, bonded to 2 H and C, and to Ti of the surface; its sort is unchecked against measurements", "r²SCAN": 283.29, "RPBE": 283.27, "PBEsol": 283.31}], "agreement": {"margin": 0.1, "all methods": {"on_each_member's_sign": {"agree": 2, "disagree": 0}, "on_each_pair's_order": {"agree": 0, "disagree": 0, "too_close_to_tell": 1}}, "RPBE against r²SCAN": {"on_each_member's_sign": {"agree": 2, "disagree": 0}, "on_each_pair's_order": {"agree": 0, "disagree": 0, "too_close_to_tell": 1}, "mean_difference": -0.015, "mean_absolute_difference_as_percent_of_the_mean_size": 0.0, "mean_absolute_difference_in_changes_between_members_as_percent_of_their_mean_size": null}, "PBEsol against r²SCAN": {"on_each_member's_sign": {"agree": 2, "disagree": 0}, "on_each_pair's_order": {"agree": 0, "disagree": 0, "too_close_to_tell": 1}, "mean_difference": 0.015, "mean_absolute_difference_as_percent_of_the_mean_size": 0.0, "mean_absolute_difference_in_changes_between_members_as_percent_of_their_mean_size": null}}}, {"quantity": "shift from the substrate's own line, of a surface atom that the species has changed, in eV", "methods_and_checks": ["Plane-wave PAW DFT in VASP 6.6.1, as the difference of total energies with and without a core hole, corrected on a surface for the hole's periodic images. Each functional takes the same structure, which r²SCAN+rVV10 in our DFT code relaxed, mostly from a learned potential's proposal. Each element's binding energies are tied to one measured line, so the functionals' agreement on their size shows little, and it's their changes between members that test them. The runs have a frozen core, and on our test molecules r²SCAN's 2p shifts of Al, Si, P and S were on average 6 to 7% larger than all-electron PySCF's, by up to 0.6 eV, and some metals' were off by as large a share or more. A small shift whose initial- and final-state parts nearly cancel can be off by a larger one. A member with unlike atoms of an element gives the sort that its note names. Unless the quantity names an element, that atom can be of another element from one member to the next, as the one that binds comes first. Outside metals each face has its own zero, its vacuum level, so a change of binding energy between faces includes that of their potentials, and spectra wouldn't show it as it stands. Members can differ in their site and coverage, and their own records have the known errors."], "members": [{"member": "Al (monomer)", "note": "2p3/2 of surface Ti bonded to 5 N, and to C of the species; its sort is unchecked against measurements", "r²SCAN": 0.35, "RPBE": 0.24, "PBEsol": 0.21}, {"member": "Ga", "note": "2p3/2 of surface Ti bonded to 5 N, and to C of the species; its sort is unchecked against measurements", "r²SCAN": 0.37, "RPBE": 0.26, "PBEsol": 0.22}], "agreement": {"margin": 0.1, "all methods": {"on_each_member's_sign": {"agree": 2, "disagree": 0}, "on_each_pair's_order": {"agree": 0, "disagree": 0, "too_close_to_tell": 1}}, "RPBE against r²SCAN": {"on_each_member's_sign": {"agree": 2, "disagree": 0}, "on_each_pair's_order": {"agree": 0, "disagree": 0, "too_close_to_tell": 1}, "mean_difference": -0.11, "mean_absolute_difference_as_percent_of_the_mean_size": 30.6, "mean_absolute_difference_in_changes_between_members_as_percent_of_their_mean_size": null}, "PBEsol against r²SCAN": {"on_each_member's_sign": {"agree": 2, "disagree": 0}, "on_each_pair's_order": {"agree": 0, "disagree": 0, "too_close_to_tell": 1}, "mean_difference": -0.145, "mean_absolute_difference_as_percent_of_the_mean_size": 40.3, "mean_absolute_difference_in_changes_between_members_as_percent_of_their_mean_size": null}}}]}